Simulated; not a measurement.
{"formula": "NaBe2(BO3)F2", "space_group": "C2", "property": "band gap under pressure", "method": {"name": "r²SCAN, from cells of slightly less and more volume with the shape and atoms relaxed, at 0 K", "program": "dft", "known_error": "In our tests of r²SCAN on nine mostly stiff crystals without moments, the gap's dE/d ln V was on average 1.0 eV from the measured one and its dE/dP 7 meV per GPa, though a soft crystal's error per GPa can be many times that."}, "notes": ["The remaining notes are on the crystal's structure and ground state.", "The gap in r²SCAN is typically 20 to 30% too narrow, by our tests."], "caution": "Some of these results are doubtful; see the notes after them.", "values": {"gap_slope_with_pressure_meV_per_GPa": 168, "gap_slope_with_log_volume_eV": -5.13, "least_direct_gap_slope_with_log_volume_eV": -5.13, "hydrostatic_bulk_modulus_GPa": 30.5}, "structure": {"cell": {"a": 12.523, "b": 8.674, "c": 7.582, "beta": 113.76}, "sites": [["Na", "2a", 0, 0, 0], ["Na", "2a", 0, 0.3972, 0], ["Na", "2b", 0, 0.263, 0.5], ["Na", "2b", 0, 0.8555, 0.5], ["Be", "4c", 0.1805, 0.4866, 0.7985], ["Be", "4c", 0.188, 0.7652, 0.3004], ["Be", "4c", 0.2163, 0.0172, 0.8048], ["Be", "4c", 0.2237, 0.2348, 0.3047], ["B", "4c", 0.2104, 0.7539, 0.9749], ["B", "4c", 0.2258, 0.4958, 0.4844], ["O", "4c", 0.1993, 0.6751, 0.8118], ["O", "4c", 0.2048, 0.6739, 0.1268], ["O", "4c", 0.2205, 0.4139, 0.6354], ["O", "4c", 0.2244, 0.6529, 0.4859], ["O", "4c", 0.2328, 0.9099, 0.991], ["O", "4c", 0.2381, 0.4198, 0.3351], ["F", "4c", 0.0543, 0.4416, 0.7532], ["F", "4c", 0.0642, 0.8259, 0.247], ["F", "4c", 0.0888, 0.0594, 0.6938], ["F", "4c", 0.0963, 0.196, 0.1872]], "relaxed_in": "r²SCAN", "starting_structure": "a measured one from the Crystallography Open Database"}, "ground_state": {"method": "r²SCAN", "program": "dft", "energy_above_hull_meV_per_atom": 6, "band_gap_eV": 6.8, "magnetic_order": "none"}, "notes_on_the_results": {"notes": ["With 2% less and more volume (steps of 0.02 in ln V), and the shape and atoms relaxed, the pressure changes by +0.63 and −0.59 GPa, which is a bulk modulus of 30.5 GPa. Each 1% of volume changes a by 0.77%, b by 0.08% and c by 0.04%, and the angles too.", "The r²SCAN gap changes by +102 meV when squeezed and by −104 meV when stretched, so dE/d ln V is −5.13 eV and dE/dP is 168.1 meV per GPa.", "The gap stays direct, so the least direct gap has nearly the same slope.", "Its elastic constants didn't settle whether the structure is mechanically stable, and these results are for it with its symmetry kept."]}, "run_times": {"this_property": ["r²SCAN relaxation in a fixed cell, 7 runs (36 atoms, 120 k-points): from 29 s (2 steps) to 56 s (5 steps) on 16 vCPUs (AMD EPYC), summing to 5.1 min.", "r²SCAN single point with band energies, 3 runs (36 atoms, 24 k-points, bands at 32 k-points): 13 to 16 s each on 16 vCPUs (AMD EPYC), summing to 42 s.", "Together these used 93 vCPU-minutes."]}}